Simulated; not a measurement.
{"formula": "Rb3InO3", "space_group": "C2/m", "property": "band gap", "method": {"name": "HSE06, without phonons or spin–orbit coupling, but for the values that name the coupling", "program": "dft", "known_error": "In our tests on 31 oxides and halides of Zn, Cd, Ga, In, Ge, Sn or Sb, HSE06's gap was nearly always narrower than the measured one, by 0.55 eV on average."}, "caution": "The crystal's structure or ground state is in some doubt; see the notes after the results.", "values": {"band_gap_eV": 3.42, "gap_type": "direct", "valence_top_at": "Γ", "conduction_bottom_at": "Γ", "least_direct_gap_eV": 3.42, "band_gap_with_spin_orbit_eV": 3.42}, "structure": {"cell": {"a": 7.634, "b": 11.87, "c": 6.969, "beta": 100.96}, "sites": [["Rb", "4g", 0, 0.1943, 0], ["Rb", "4h", 0, 0.2584, 0.5], ["Rb", "4i", 0.3675, 0, 0.1472], ["In", "4i", 0.1783, 0, 0.6475], ["O", "4i", 0.0974, 0, 0.338], ["O", "8j", 0.1969, 0.3584, 0.2298]], "relaxed_in": "r²SCAN", "starting_structure": "a calculated one from the Materials Project"}, "ground_state": {"method": "r²SCAN", "program": "dft", "energy_above_hull_meV_per_atom": 8, "band_gap_eV": 2.47, "magnetic_order": "none"}, "notes_on_the_results": {"notes": ["Spin–orbit coupling doesn't change the gap in r²SCAN on this structure, and so is taken not to change HSE06's.", "The remaining notes are on the crystal's structure and ground state.", "The crystal lies 8 meV per atom above another structure of this formula, one from the Materials Project in space group P2_1/c."]}, "run_times": {"this_property": ["HSE06 single point with band energies (14 atoms, 30 k-points, bands at 4 k-points): 25 s on 16 vCPUs (Intel Xeon).", "r²SCAN+SOC single point with band energies (14 atoms, 30 k-points, with a search for the band edges over many further k-points): 20 s on 16 vCPUs (Intel Xeon).", "Together these used 12 vCPU-minutes.", "Of these, the runs added for a study of the band edges with spin–orbit coupling (methods run: r²SCAN+SOC) used 5.3 vCPU-minutes.", "A calculation may also rest on runs that weren't added for it."]}}